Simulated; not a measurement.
{"material": "amorphous SiO₂/largely crystalline HfO₂ with an oxide layer of 75% Pm and 25% Mg", "family": "dipole layers between amorphous silica and largely crystalline hafnia", "design": {"dopant": "Pm", "codopant": "Mg", "share": 25}, "added_cations_1e14_per_cm2": {"Mg": 1.81, "Pm": 5.44}, "method": "Learned potentials made this structure. NEP89 quenched the two films, and PET-MAD relaxed them, and then, with every mass set to 25 u, melted the middle of the stack at 5000 K, held it at 3200 K for 4.5 ps, cooled it to 1400 K in 9 ps and then to 100 K, and relaxed it. r²SCAN in our DFT code at 500 eV (PAW, Γ point, dipole correction) then relaxed it for up to 12 steps, towards 0.12 eV/Å. Atoms tagged 0 stayed where the potentials put them, and those tagged 2 moved as one body. The undoped stacks' and crystalline oxides' values were calculated beforehand in our DFT code, with the same PAW files. A threshold shift is the vacuum step of a blank, which is the same stack with a layer of HfO₂, less this stack's. The learned potential is poor for open 4f shells, so it melted La in place of Pm, and only the DFT relaxation tells the two apart. There Pm is trivalent, with its 4f electrons held in the core, so their levels are left out of the gap.", "check_against_measurements": "This method missed its check: for six elements, differences between mean shifts were 0.32 V off, where 0.25 was allowed and predicting no change gives 0.44. That supports a large change's direction, and not its size. The other quantities are unchecked. No measured shift was compared for Pm.", "limits": "There is no silicon channel, gate metal or fixed charge, and the layer was put at the interface by hand. The potentials have no explicit long-range electrostatics. PET-MAD's energies favour large dipoles more than r²SCAN's do, so it probably exaggerates differences between layers. The slab's free faces can set its gap. The melt's height is fixed by an assumed volume for each oxide, which the added thickness mostly repeats.", "note": "This is one small glass. Its step scatters from glass to glass by 0.6 to 1.2 V, depending on the layer, so only the mean of many is a prediction. A state's shares are as our DFT code divides it among the atoms, and another division would give other shares.", "caution": "Some of these results are doubtful; see the notes after them.", "zero_of_the_shifts": "The blank only adds HfO₂ to HfO₂, which should shift nothing, yet its vacuum step lies 0.26 ± 0.05 V from that of the stack with no layer, for an unknown cause. So the zero of these shifts is unsure by about that much, and those from the blank were mostly more negative than the measured ones.", "threshold_shift_of_all_cells_V": {"mean": -0.619, "standard_error": 0.078, "cells": 128, "mean_from_the_stack_with_no_layer": -0.355}, "r2SCAN": {"vacuum_step_hafnia_less_silica_eV": -0.359, "slab_gap_eV": 4.212, "highest_filled_state_shares": {"O": 0.95, "Si": 0.0, "Hf": 0.05, "Mg": 0.0, "Pm": 0.0}, "lowest_empty_state_shares": {"O": 0.6, "Si": 0.1, "Hf": 0.06, "Mg": 0.01, "Pm": 0.22}, "threshold_shift_V": -0.557, "largest_force_left_eV_per_angstrom": 0.088, "dopants": {"Mg": {"effective_coordination_number": 3.51, "oxygen_bond_angstrom": 1.933, "share_of_its_oxygens_on_Si": 0.75, "share_of_its_oxygens_on_Hf": 0.12}, "Pm": {"effective_coordination_number": 5.46, "oxygen_bond_angstrom": 2.393, "share_of_its_oxygens_on_Si": 0.46, "share_of_its_oxygens_on_Hf": 0.54}}, "Si_O_Si_bridges": 41, "oxygens_on_one_Si": 14, "O_O_bonds": 0}, "structure_from_the_learned_potentials": {"cell_angstrom": [10.5, 10.5, 30.0], "elements": "O O O O O O O O O O Si O O Si O Si O Si Si Si O O Si O Si Si O O O O O O O O O Si Si Si Si O O O O Si Si Si Si O O O O O O Si O Si Si Si O Si Si O O O Si O O O O O O O O O Hf O O Hf O O O O Hf Hf O Hf Hf O O O O O O O Hf Hf Hf O O O Hf O O O O Hf O O O O O Hf Hf O O O O Hf O O O Hf Hf O O Hf Hf O O O Hf O Hf O O Hf Hf O Hf O Hf O O O O Mg Pm Pm Mg O O O O O O O O Pm Pm O Pm Pm O", "tags": "1111110101100110011011001100011111101000000011001010110101000101010000002122121222221111211211111221122111122212122222112121221122222111112122111111111111111111111", "positions_angstrom": [[1.622, 5.215, 11.681], [3.688, 4.974, 13.121], [9.5, 9.894, 11.201], [1.264, 0.648, 10.548], [9.596, 5.075, 11.559], [4.278, 8.597, 13.394], [4.453, 9.65, 7.154], [9.634, 8.68, 13.729], [8.537, 1.467, 6.706], [8.22, 7.131, 10.715], [3.148, 4.636, 11.649], [7.376, 3.233, 5.393], [0.946, 4.693, 7.394], [5.241, 2.721, 14.471], [5.748, 0.155, 10.938], [6.876, 3.673, 9.316], [5.668, 2.308, 6.918], [7.477, 1.516, 16.201], [1.589, 2.263, 10.748], [7.638, 4.477, 6.434], [7.476, 4.677, 10.409], [7.001, 2.137, 9.8], [7.037, 1.801, 6.178], [3.736, 7.984, 9.213], [0.382, 4.375, 12.281], [10.428, 10.316, 9.952], [4.227, 7.091, 6.806], [0.634, 2.072, 6.986], [2.06, 8.692, 7.288], [7.21, 6.2, 13.037], [6.671, 2.063, 17.451], [3.924, 5.585, 10.567], [8.706, 0.492, 13.478], [0.408, 2.829, 11.721], [4.12, 1.792, 15.137], [10.15, 5.696, 7.418], [3.667, 5.114, 14.731], [1.544, 3.213, 7.724], [5.978, 0.838, 9.565], [6.539, 0.26, 5.801], [0.088, 8.867, 9.12], [5.784, 6.479, 8.783], [7.687, 3.846, 7.932], [4.573, 2.698, 8.043], [4.495, 8.232, 14.923], [4.708, 6.856, 9.935], [0.469, 8.68, 7.538], [9.09, 5.178, 6.293], [5.624, 7.513, 11.152], [5.279, 3.87, 8.958], [6.758, 2.217, 14.922], [10.352, 9.984, 6.762], [2.964, 3.012, 11.348], [8.833, 9.617, 12.646], [9.738, 0.863, 8.893], [7.111, 7.292, 11.89], [5.798, 6.813, 7.176], [8.781, 5.684, 10.315], [4.536, 1.378, 8.999], [9.944, 0.983, 7.292], [3.575, 8.362, 7.624], [3.807, 6.704, 15.112], [6.461, 5.6, 6.347], [9.85, 8.732, 16.356], [6.073, 9.755, 7.017], [4.971, 4.223, 15.253], [9.519, 5.755, 8.911], [6.605, 8.215, 6.865], [3.15, 3.108, 7.383], [6.627, 10.364, 8.433], [1.504, 2.949, 9.311], [10.481, 7.232, 7.021], [4.647, 1.3, 22.79], [9.982, 6.11, 16.767], [1.144, 8.021, 24.18], [1.142, 9.274, 22.597], [5.994, 8.189, 15.523], [6.393, 5.436, 23.079], [4.95, 2.475, 19.471], [1.147, 6.549, 22.792], [6.393, 4.061, 24.55], [8.14, 9.276, 22.597], [9.894, 5.438, 23.08], [4.646, 2.769, 24.181], [1.8, 7.473, 17.149], [1.191, 4.632, 20.163], [6.316, 9.053, 17.43], [9.922, 5.277, 21.034], [8.144, 6.552, 22.789], [7.899, 2.23, 20.214], [2.538, 3.02, 20.199], [1.147, 4.023, 22.6], [7.54, 7.51, 17.711], [5.07, 10.202, 18.661], [3.018, 6.654, 18.522], [1.196, 8.617, 20.565], [10.353, 7.652, 18.018], [2.896, 1.621, 24.607], [2.894, 4.062, 24.558], [9.11, 1.756, 16.082], [8.458, 4.084, 20.299], [9.889, 1.623, 24.607], [2.896, 6.873, 24.607], [6.344, 5.073, 20.877], [0.08, 4.357, 13.826], [6.376, 6.337, 19.106], [1.121, 6.749, 19.548], [6.394, 9.313, 24.555], [8.145, 1.304, 22.781], [4.644, 6.551, 22.788], [2.805, 10.32, 20.895], [9.892, 0.187, 23.08], [4.406, 4.026, 20.552], [6.393, 6.87, 24.606], [9.894, 6.872, 24.606], [4.65, 9.276, 22.595], [4.641, 4.024, 22.599], [2.894, 0.187, 23.08], [4.641, 5.183, 18.821], [10.303, 3.326, 19.395], [1.143, 1.299, 22.797], [4.628, 9.281, 20.413], [4.646, 8.02, 24.179], [9.956, 10.323, 20.963], [2.894, 9.314, 24.548], [8.144, 2.771, 24.176], [6.508, 1.266, 19.305], [6.416, 7.993, 20.327], [8.144, 4.028, 22.594], [6.399, 1.62, 24.604], [8.143, 8.021, 24.181], [9.892, 4.064, 24.551], [6.396, 0.184, 23.079], [2.969, 5.403, 20.987], [0.922, 9.415, 18.826], [9.592, 10.4, 15.248], [8.211, 9.259, 20.48], [7.838, 5.047, 18.712], [1.144, 2.772, 24.184], [6.332, 0.016, 20.997], [2.895, 5.434, 23.084], [9.889, 9.314, 24.552], [9.499, 7.917, 19.888], [1.037, 10.431, 15.022], [7.422, 10.379, 16.075], [5.361, 9.361, 12.112], [1.454, 8.095, 15.03], [0.027, 4.023, 16.199], [2.746, 0.546, 15.798], [2.411, 4.531, 15.529], [7.358, 8.834, 12.452], [3.166, 7.926, 20.15], [7.706, 10.089, 18.719], [3.501, 9.215, 15.756], [8.299, 4.588, 15.172], [2.118, 1.663, 17.339], [4.919, 7.579, 18.082], [3.724, 3.207, 17.388], [8.085, 6.759, 15.412], [2.07, 4.823, 18.26], [1.138, 1.276, 19.48], [7.816, 3.719, 13.188], [5.609, 3.069, 12.96]]}, "structure_after_r2SCAN": {"cell_angstrom": [10.5, 10.5, 30.0], "elements": "O O O O O O O O O O Si O O Si O Si O Si Si Si O O Si O Si Si O O O O O O O O O Si Si Si Si O O O O Si Si Si Si O O O O O O Si O Si Si Si O Si Si O O O Si O O O O O O O O O Hf O O Hf O O O O Hf Hf O Hf Hf O O O O O O O Hf Hf Hf O O O Hf O O O O Hf O O O O O Hf Hf O O O O Hf O O O Hf Hf O O Hf Hf O O O Hf O Hf O O Hf Hf O Hf O Hf O O O O Mg Pm Pm Mg O O O O O O O O Pm Pm O Pm Pm O", "tags": "1111110101100110011011001100011111101000000011001010110101000101010000002122121222221111211211111221122111122212122222112121221122222111112122111111111111111111111", "positions_angstrom": [[1.484, 5.138, 11.702], [3.52, 5.23, 13.12], [9.569, 9.907, 11.226], [1.326, 0.629, 10.495], [9.485, 4.998, 11.555], [4.084, 8.771, 13.319], [4.453, 9.65, 7.154], [9.547, 8.765, 13.778], [8.537, 1.467, 6.706], [8.235, 7.158, 10.699], [3.06, 4.688, 11.676], [7.376, 3.233, 5.393], [0.946, 4.693, 7.394], [5.114, 3.101, 14.498], [5.75, 0.189, 10.946], [6.876, 3.673, 9.316], [5.668, 2.308, 6.918], [7.391, 1.887, 16.157], [1.608, 2.25, 10.741], [7.638, 4.477, 6.434], [7.403, 4.741, 10.377], [7.012, 2.132, 9.76], [7.037, 1.801, 6.178], [3.736, 7.984, 9.213], [0.257, 4.251, 12.272], [10.455, 10.322, 9.95], [4.227, 7.091, 6.806], [0.634, 2.072, 6.986], [2.06, 8.692, 7.288], [7.204, 6.406, 13.069], [6.676, 2.488, 17.423], [3.84, 5.618, 10.562], [8.646, 0.613, 13.393], [0.372, 2.738, 11.673], [4.015, 2.148, 15.182], [10.15, 5.696, 7.418], [3.437, 5.415, 14.72], [1.544, 3.213, 7.724], [5.978, 0.838, 9.565], [6.539, 0.26, 5.801], [0.088, 8.867, 9.12], [5.784, 6.479, 8.783], [7.687, 3.846, 7.932], [4.573, 2.698, 8.043], [4.305, 8.498, 14.866], [4.692, 6.852, 9.938], [0.469, 8.68, 7.538], [9.09, 5.178, 6.293], [5.608, 7.537, 11.142], [5.279, 3.87, 8.958], [6.666, 2.638, 14.907], [10.352, 9.984, 6.762], [2.942, 3.046, 11.383], [8.818, 9.704, 12.645], [9.738, 0.863, 8.893], [7.112, 7.405, 11.841], [5.798, 6.813, 7.176], [8.744, 5.686, 10.304], [4.536, 1.378, 8.999], [9.944, 0.983, 7.292], [3.575, 8.362, 7.624], [3.534, 7.007, 15.099], [6.461, 5.6, 6.347], [9.715, 9.192, 16.375], [6.073, 9.755, 7.017], [4.741, 4.572, 15.315], [9.519, 5.755, 8.911], [6.605, 8.215, 6.865], [3.15, 3.108, 7.383], [6.627, 10.364, 8.433], [1.504, 2.949, 9.311], [10.481, 7.232, 7.021], [4.48, 1.683, 22.683], [10.043, 6.643, 16.454], [0.978, 8.404, 24.072], [0.975, 9.658, 22.489], [5.834, 8.475, 15.414], [6.227, 5.82, 22.972], [4.7, 2.834, 19.249], [0.98, 6.933, 22.685], [6.226, 4.445, 24.442], [7.974, 9.66, 22.49], [9.727, 5.822, 22.972], [4.48, 3.153, 24.074], [1.722, 7.906, 17.202], [1.006, 4.951, 20.098], [6.157, 9.391, 17.327], [9.753, 5.641, 20.932], [7.977, 6.936, 22.682], [7.563, 2.63, 20.207], [2.367, 3.36, 20.145], [0.981, 4.407, 22.492], [7.398, 7.84, 17.56], [4.899, 10.546, 18.54], [2.878, 6.978, 18.539], [1.082, 9.01, 20.498], [10.243, 8.044, 17.985], [2.729, 2.005, 24.5], [2.727, 4.446, 24.451], [9.025, 2.137, 15.993], [8.288, 4.423, 20.233], [9.723, 2.007, 24.5], [2.729, 7.257, 24.5], [6.168, 5.45, 20.764], [-0.183, 4.16, 13.789], [6.233, 6.673, 19.0], [0.958, 7.118, 19.51], [6.227, 9.697, 24.448], [7.978, 1.688, 22.674], [4.478, 6.935, 22.681], [2.619, 10.699, 20.774], [9.725, 0.57, 22.973], [4.242, 4.349, 20.438], [6.226, 7.254, 24.499], [9.727, 7.256, 24.498], [4.484, 9.66, 22.487], [4.475, 4.408, 22.491], [2.727, 0.571, 22.972], [4.475, 5.497, 18.7], [10.128, 3.586, 19.389], [0.977, 1.683, 22.689], [4.501, 9.62, 20.305], [4.479, 8.404, 24.072], [9.796, 10.761, 20.844], [2.728, 9.698, 24.441], [7.978, 3.154, 24.068], [6.284, 1.644, 19.183], [6.274, 8.36, 20.192], [7.978, 4.412, 22.486], [6.232, 2.003, 24.497], [7.977, 8.405, 24.073], [9.726, 4.448, 24.444], [6.23, 0.568, 22.972], [2.822, 5.758, 20.836], [0.754, 9.795, 18.76], [9.508, 10.788, 15.21], [8.068, 9.682, 20.376], [7.746, 5.428, 18.647], [0.978, 3.156, 24.076], [6.148, 0.384, 20.887], [2.728, 5.818, 22.977], [9.722, 9.698, 24.445], [9.319, 8.308, 19.804], [0.938, 10.741, 14.948], [7.274, 10.762, 15.989], [5.303, 9.425, 12.122], [1.282, 8.456, 15.133], [-0.162, 4.441, 16.123], [2.616, 0.883, 15.798], [2.149, 4.81, 15.45], [7.343, 8.944, 12.38], [3.018, 8.288, 20.116], [7.513, 10.463, 18.612], [3.366, 9.538, 15.68], [8.236, 5.039, 15.262], [1.909, 2.005, 17.32], [4.761, 7.924, 18.028], [3.422, 3.607, 17.331], [8.06, 7.23, 15.357], [1.84, 5.158, 18.171], [1.023, 1.621, 19.423], [7.712, 4.148, 13.34], [5.49, 3.479, 12.995]]}, "notes_on_the_results": {"known_limit": "Where our DFT code holds a lanthanide's 4f shell in the core, it uses pslibrary's PAW files with an added f projector. That projector was set by agreement with VASP, so a repeat in VASP isn't wholly independent. "}, "run_times": ["melt and quench of 2 cells with the learned potential PET-MAD, 64 runs (163 atoms): 2,687 to 6,973 s each on 4 vCPUs (AMD EPYC, Intel Xeon).", "r²SCAN relaxation in our DFT code, 128 runs (163 atoms): 160 to 1,145 s each on 16 vCPUs (AMD EPYC, Intel Xeon).", "HSE06 single point in our DFT code, 4 runs (163 atoms): 549 to 961 s each on 16 vCPUs (AMD EPYC, Intel Xeon)."]}